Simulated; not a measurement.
{"formula": "ZnGeAsP", "space_group": "Cc", "property": "point defect", "of": {"defect": "Al on Zn's site"}, "method": {"name": "r²SCAN supercell at one k-point, searched from several starting structures in PBEsol, corrected for its size, and set against HSE06's band edges", "program": "VASP 6.6.1, with our DFT code for the band edges and the permittivity, and pydefect 0.10.1 for the correction"}, "notes": ["Charges from +1 to −1 were calculated, in a supercell of 48 atoms whose images lie 10.3 Å apart. There, at one mean-value k-point, away from Γ, VASP relaxed ten defect structures with PBEsol, and then, with r²SCAN, the best at each charge that the defect held. A relaxation stops, often at its first step in the second functional, once it is predicted to gain under 4 meV more in the first or 8 meV in the second, and that gain is counted. One that runs out of steps may have up to 50 meV left. The size correction (after Kumagai and Oba) uses a static permittivity of 13.3 to 13.7 by axis.", "Only the nearest neighbours are listed, so longer bonds may be left out.", "The remaining notes are on the crystal's structure and ground state.", "The gap in r²SCAN is typically 20 to 30% too narrow, by our tests."], "caution": "Some of these results are doubtful; see the notes after them.", "values": {"host_band_gap_eV": 1.61, "stable_charges": [1, 0], "transition_levels": [{"charges": "+1/0", "above_valence_band_eV": 1.59, "below_conduction_band_eV": 0.02, "kind": "shallow donor"}], "formation_energy_with_fermi_level_at_valence_band_top_eV": {"+1": -0.22, "0": 1.37}, "formation_energy_with_fermi_level_in_mid_gap_eV": 0.59, "growth_for_these_energies": {"favours_the_defect": "most", "chemical_potentials_from_elements_at_0_K_eV": {"Al": -1.25, "Zn": -0.67}, "in_equilibrium_with": ["solid ZnGeAs₂ from the Materials Project", "solid ZnGeP₂ from the Materials Project", "solid AlP from the Materials Project", "solid GeAs from the Materials Project"]}}, "structure": {"cell": {"a": 7.87, "b": 7.863, "c": 6.72, "beta": 125.5}, "sites": [["Zn", "4a", 0, 0.1345, 0], ["Ge", "4a", 0.0136, 0.3798, 0.5001], ["As", "4a", 0.1341, 0.1245, 0.7501], ["P", "4a", 0.1317, 0.3781, 0.2505]], "relaxed_in": "r²SCAN", "starting_structure": "a calculated one from the Open Quantum Materials Database"}, "ground_state": {"method": "r²SCAN", "program": "our DFT code", "energy_above_hull_meV_per_atom": 3, "magnetic_order": "none"}, "notes_on_the_results": {"notes": ["Aligned by the mean electrostatic potential, HSE06's valence-band top lies 0.23 eV below r²SCAN's, and its conduction-band bottom 0.21 eV above r²SCAN's, whose gap is 1.17 eV with the supercell's settings. Unless it is said below, a deep level stays put while those edges move, so its depth changes by that edge's shift.", "The level (+1/0) is shallow: no deeper state of its electron was found by a search that began in PBEsol, and a hydrogen-like model with a calculated band mass of 0.24 free-electron masses binds it by roughly 0.018 eV.", "At a charge of +1, it has 2 P at 2.40 Å and 2 As at 2.47 Å, where Zn had 2 P at 2.36 Å and 2 As at 2.45 Å.", "These energies put the crystal 3 meV per atom above its competing phases of other formulas, which is within the functional's error, so it is taken as level with them, which narrows the chemical potentials' range or fixes them.", "At a charge of −1 the extra electrons spread widely from each of the search's usual starting structures that settled in PBEsol, whose conduction band lies too low. So four distorted starting structures were relaxed again at a k-point where that band lies 0.18 eV higher. None gave a settled structure with those electrons localised in the gap. A DX centre isn't ruled out.", "With the Fermi level less than 0.22 eV above the valence-band top its energy is below zero, so it would form until it had pushed the Fermi level back."], "on_the_method": {"known_error": "Twenty donors' levels were 0.15 eV from measured ones on average, but the seven deeper than 0.1 eV were 0.4 off and the worst 1.4; formation energies were 0.5 eV off for Schottky and Frenkel pairs, nearly all in halides, and a like calculation of neutral oxygen vacancies was 0.8 eV off."}}, "run_times": {"this_property": ["Our DFT code, r²SCAN single point (8 atoms, 60 k-points): 8 s on 4 vCPUs (AMD EPYC).", "Our DFT code, HSE06 single point with band energies (8 atoms, 100 k-points, bands at 3 k-points): 98 s on 16 vCPUs (AMD EPYC).", "Our DFT code, r²SCAN single point with band energies (8 atoms, 128 k-points, bands at 4 k-points): 13 s on 4 vCPUs (AMD EPYC).", "Our DFT code, r²SCAN DFPT Γ-point phonons, permittivity and Born charges with their ground state (8 atoms, 128 k-points, 432-point k-mesh for the density and further k-points of its own for the field's response): 1.7 min on 16 vCPUs (AMD EPYC).", "pydefect, finite-size charge corrections, 9 runs: 2 to 4 s each on 4 vCPUs (AMD EPYC), summing to 20 s.", "Its runs, timed or not, include those on the perfect crystal, and any on an element, but not those behind its hull of competing phases."]}}